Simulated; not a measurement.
{"formula": "ZrNiAl", "space_group": "P-62m", "property": "electric field gradients and quadrupole couplings", "method": {"name": "r²SCAN", "program": "our DFT code", "known_error": "In our tests on 74 crystals, 83 quadrupole couplings of various elements lay typically 10% from the measured ones, and within 25% four times in five, though small ones can be far off."}, "notes": ["The gradients are for atoms at rest. Vzz is the tensor's principal value of largest size. A coupling is the size of eQVzz/h, for the isotope's tabulated quadrupole moment Q (Stone, IAEA, INDC(NDS)-0833, 2021). A site's number counts its element's sites in the structure's order."], "caution": "Some of these results are doubtful; see the notes after them.", "structure": {"cell": {"a": 6.884, "c": 3.474}, "sites": [["Zr", "3f", 0.4092, 0, 0], ["Ni", "1a", 0, 0, 0], ["Ni", "2d", "1/3", "2/3", 0.5], ["Al", "3g", 0.752, 0, 0.5]], "relaxed_in": "r²SCAN", "starting_structure": "a calculated one from the Materials Project"}, "values": {"sites": {"Zr": {"Vzz_1e21_V_per_m2": 3.51, "asymmetry": 0.38, "isotope": "91Zr", "quadrupole_coupling_size_MHz": 14.9, "highest_NQR_line_MHz": 4.36}, "Ni1": {"Vzz_1e21_V_per_m2": 2.37, "asymmetry": 0.0, "isotope": "61Ni", "quadrupole_coupling_size_MHz": 9.29, "highest_NQR_line_MHz": 4.65}, "Ni2": {"Vzz_1e21_V_per_m2": 6.08, "asymmetry": 0.0, "isotope": "61Ni", "quadrupole_coupling_size_MHz": 23.8, "highest_NQR_line_MHz": 11.9}, "Al": {"Vzz_1e21_V_per_m2": 0.79, "asymmetry": 0.36, "Vzz_axis": "along c", "isotope": "27Al", "quadrupole_coupling_size_MHz": 2.79, "highest_NQR_line_MHz": 0.817}}}, "ground_state": {"method": "r²SCAN", "program": "our DFT code", "energy_above_hull_meV_per_atom": 0, "magnetic_order": "none"}, "notes_on_the_results": {"notes": ["By Löwdin's projections, Al's p orbital along the axis of Vzz holds 0.83 electrons, and the two across it 0.89 each on average. These counts move charge from anions to cations, so they compare only between sites with like neighbours, and to about 0.03 electron. So small an imbalance says little about the gradient.", "The gradient at Ni1 and Ni2 is less sure than the known error says. In our repeats of gradients over 0.3 × 10²¹ V/m² that passed our other checks, our DFT code's and VASP's sizes differed by over a quarter at 17 of 48 sites of Ni and 12 of 44 of Ir, against 4% of all others.", "At Zr, Ni1 and Ni2, a coarser mesh of k-points may change the gradient by up to a quarter, or by 0.04 × 10²¹ V/m² where it is small."]}, "run_times": {"this_property": ["Our DFT code, r²SCAN single point with electric field gradients (9 atoms, 3,456 k-points): 17 s on 16 vCPUs (AMD EPYC).", "Our DFT code, r²SCAN single point with electric field gradients (9 atoms, 1,800 k-points): 46 s on 4 vCPUs (Intel Xeon).", "Our DFT code, r²SCAN single point (9 atoms, 686 k-points): 31 s on 4 vCPUs (Intel Xeon).", "Together these used 9.7 vCPU-minutes."]}}